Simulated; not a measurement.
{"subject": "A step of wet etching: the Si–O bond of Si(OH)₂–O in the ring Si(OH)₂O(SiH₂O), attacked in water by two HF, with 3 further water molecules", "context": "The cluster is a free molecule that stands for one site of strained SiO₂, with no lattice to hold it. The etchant is met in concentrated HF. Clusters and etchants are crossed systematically, so this needn't be a workable etch, and one step's rate isn't a film's etch rate.", "cluster_smiles": "O[Si:1]1(O)O[SiH2][O:2]1", "etchant_smiles": "[FH:3].F", "numbered_atoms": "1 is the centre, 2 leaves it, and 3 or an atom like it attacks. Protons on N, O, S and halogens are free to move, so the names are of the starting forms.", "total_charge": 0, "method": {"search": "A learned potential (OrbMol-v2), with a correction for the solvent that we fitted to DFT, searched at random for the complexes, intermediates and saddles, with protons passing directly or by way of the other molecules. It kept only paths on which the named etchant breaks the named bond, though a water may bind the centre too, and which leave the cluster's other bonds whole. So an attack by another of the molecules, on another bond or on a capping group may be faster. Most of that search ran on a quicker network that we taught to copy the potential, which then refined the lowest. All structures are closed shells, so no path by way of radicals, or of the solid's own electrons and holes, was searched.", "structures_and_vibrations": "B3LYP-D4 in PySCF, in a C-PCM continuum of water with SMD's radii (but at least 2 Å for metals), then converged the lowest candidates, followed each saddle downhill to both its ends by relaxations in short steps, and gave the vibrations, by differences of its forces. Its basis is def2-SVP on H to F, and def2-TZVP on heavier atoms without the main groups' f functions, with diffuse functions on N, chalcogens and halogens. Every structure, vibration and energy here is from DFT or beyond. ", "energies": "Final energies are single points by PySCF, in the def2-TZVPD basis with density fitting, in SMD's continuum of water at 25 °C, with SMD18's radii for Br and I and at least 2 Å for each metal. Elements past Kr have def2's scalar-relativistic core potentials, and there is no other relativity, no spin–orbit coupling and no counterpoise correction. The second continuum is C-PCM, with 1.2 times the van der Waals radii (1.32 Å for H, and at least 2.4 Å for metals) and no surface tensions. The values in a vacuum are on the same structures. There most ions with two or more negative charges don't bind their last electrons, which only the basis holds in. CCSD(T) is a composite estimate of its basis limit in a vacuum, with ωB97M-V's solvation energy added: Hartree–Fock in quadruple zeta, MP2's correlation extrapolated from triple and quadruple zeta (both by PySCF), and Psi4's DLPNO-CCSD(T) less its local MP2 in triple zeta, with its normal cut-offs, but for a tight one on pairs and looser ones on triples. The bases are jun-cc-pV(n+d)Z for H, B to F and Al to Cl, cc-pwCVnZ for the d block, and aug-cc-pwCVnZ less its highest diffuse shell for the heavier p block, with core potentials from Cu on. The d block's outer cores and the heavier p block's d shells are correlated, and other cores are frozen. On 14 small reactions of ours, the local approximation was 0.014 eV (0.6% of their mean size) from canonical CCSD(T) on average, and at most 0.04 eV (3%), and bound every complex a little too weakly.", "charges_and_bond_orders": "Charges, Wiberg's bond orders (both in intrinsic atomic orbitals) and frontier levels are ωB97M-V's in SMD. Atoms are numbered by their lines in that point's own structure, and angles are in degrees.", "free_energies": "A free energy adds to each method's energy the zero-point and thermal terms of a rigid rotor and harmonic oscillator, with Grimme's free-rotor entropy for soft modes, at 1 mol/L. Each state is the lowest arrangement that was found for it, with no symmetry number or entropy of conformers, so values are for one bond. Changes of conformer and of hydrogen bonds, the moves of protons away from an intermediate's centre or within the reactants' and products' complexes, and a metal's uptake of water are all taken to be fast.", "barriers_and_rates": "The barrier is the largest rise in free energy along the path, from the separate reactants, their complex, or any intermediate that is reached before that rise's top. B3LYP-D4, with estimated thermal terms, judges which minima off the path are so reached. But where such a minimum seemed deep enough to raise the barrier, and its way in lay within about 30 kJ/mol of that top, ωB97M-V at 25 °C settles it for all methods. Every method's barrier is along the path that is lowest by ωB97M-V, which needn't be its own lowest. Rates are Eyring's, with no tunnelling or recrossing. The continuum is that of pure water at 25 °C at every temperature, which is a rough stand-in for a hot or concentrated bath, and its own entropy is counted in the energy. Bringing molecules together costs a gas's entropy here, so a barrier from the separate reactants probably grows too fast with temperature, by roughly 15 kJ/mol in 100 K, and these rates give no reliable activation energy."}, "known_errors": "These calculations missed their check against measurements, in every method. On 31 measured rates of molecules in water, ωB97M-V's barriers are 13 kJ/mol (17%) off on average, which is over a hundredfold in rate. It orders 49 of 53 clearly different pairs of molecules' rates rightly, but its differences are about as far off as the measured ones are large. Against 19 etch rates of Si, Ge and their compounds, each taken as one site's barrier, it's 27 kJ/mol (30%) off, and orders only 16 of 21 clear pairs rightly, so it doesn't predict selectivities. Its 22 activation energies are 30 kJ/mol (51%) too low on average. No molecule tested an oxidation, fluoride's attack on Si, or any bond of Si or Ge but Si–O, and nothing tested HfO₂, ZrO₂, a low-k film or any III–V compound but AlN. For Si–O bonds, ωB97M-V's barriers are 13 kJ/mol (19%) too high on average for four methylsiloxanes with H₃O⁺ and OH⁻, but 30 (30%) too low against six etch rates of silica. In our own tests, three new searches in place of the one, with an earlier and less thorough way of following them up, moved 102 barriers by 4 kJ/mol (6%) on average, 13 of them by over 10, and by at most 26. Converging and vibrating the structures again in a triple-zeta basis on every atom moved 21 smaller cases' barriers by 1.2 kJ/mol (1.4%) on average, and by at most 4. The forces leave out the grid's response. Adding it, on a finer grid, moved 34 structures' free energies by 0.3 kJ/mol on average (0.4% of a typical barrier), and by at most 3.", "separate_reactants": {"about": "The zero of every level is the cluster alone at 1 mol/L, and the etchant together with its waters at 1 mol/L, each in the continuum. That leaves out the coming together of HF and HF from a dilute bath, whose free energy is +4 kJ/mol by ωB97M-V at 1 mol/L, from three waters round each.", "cluster": {"centre": "Si2", "centre's_charge": 1.96, "centre's_neighbours": [{"atoms": "Si2–O6", "group": "O(Si), which leaves", "length_ang": 1.675, "bond_order": 0.67, "charge": -1.05, "hydrogen_bonds_accepted": 0}, {"atoms": "Si2–O1", "group": "OH", "length_ang": 1.617, "bond_order": 0.8, "charge": -0.89, "hydrogen_bonds_accepted": 0, "angle_from_the_leaving_atom": 117}, {"atoms": "Si2–O3", "group": "OH", "length_ang": 1.615, "bond_order": 0.79, "charge": -0.9, "hydrogen_bonds_accepted": 0, "angle_from_the_leaving_atom": 112}, {"atoms": "Si2–O4", "group": "O(Si)", "length_ang": 1.676, "bond_order": 0.67, "charge": -1.05, "hydrogen_bonds_accepted": 0, "angle_from_the_leaving_atom": 89}], "highest_filled_eV": -11.445, "lowest_empty_eV": 0.662}, "etchant_with_its_waters": {"molecules": "2 HF + 3 H₂O", "highest_filled_eV": -11.835}}, "mechanism": "associative: the centre takes a new group, and the bond breaks afterwards", "lowest_path_found": [{"point": "the reactants' complex", "molecules": "Si₂H₄O₄ + HF₂⁻ + H₃O⁺ + 2 H₂O", "free_energy_at_25_C_kJ_per_mol": {"ωB97M-V": 23.3, "PBE0-D3(BJ)": 17.2, "r²SCAN-D4": 11.8, "LC-ωPBE-D3(BJ)": 24.0, "CCSD(T)": 31.6, "ωB97M-V in C-PCM": 28.6}, "energy_without_thermal_terms_by_ωB97M-V_kJ_per_mol": -41.6, "centre": "Si2", "centre's_charge": 1.94, "centre's_neighbours": [{"atoms": "Si2–O6", "group": "O(Si), which leaves", "length_ang": 1.664, "bond_order": 0.7, "charge": -1.04, "hydrogen_bonds_accepted": 0}, {"atoms": "Si2–O1", "group": "OH", "length_ang": 1.612, "bond_order": 0.81, "charge": -0.91, "hydrogen_bonds_accepted": 0, "angle_from_the_leaving_atom": 113}, {"atoms": "Si2–O3", "group": "OH", "length_ang": 1.611, "bond_order": 0.81, "charge": -0.91, "hydrogen_bonds_accepted": 0, "angle_from_the_leaving_atom": 113}, {"atoms": "Si2–O4", "group": "O(Si)", "length_ang": 1.701, "bond_order": 0.6, "charge": -1.02, "hydrogen_bonds_accepted": 1, "angle_from_the_leaving_atom": 88}]}, {"point": "saddle 1", "what": "Between the two ends of its descents, Si2–F7 forms, H12 moves from O9 to O1, H19 moves from F8 to O9, H22 moves from O11 to F8 and H23 moves from F7 to O11.", "unstable_mode_per_cm": "186i", "that_mode_mostly_changes": ["Si2–F7", "O11–H23", "F7–H23"], "free_energy_at_25_C_kJ_per_mol": {"ωB97M-V": 32.6, "PBE0-D3(BJ)": 35.2, "r²SCAN-D4": 25.5, "LC-ωPBE-D3(BJ)": 35.7, "CCSD(T)": 42.0, "ωB97M-V in C-PCM": 41.1}, "energy_without_thermal_terms_by_ωB97M-V_kJ_per_mol": -23.3, "centre": "Si2", "centre's_charge": 1.9, "centre's_neighbours": [{"atoms": "Si2–O6", "group": "O(Si), which leaves", "length_ang": 1.688, "bond_order": 0.66, "charge": -1.05, "hydrogen_bonds_accepted": 0}, {"atoms": "Si2–O1", "group": "OH", "length_ang": 1.632, "bond_order": 0.75, "charge": -0.89, "hydrogen_bonds_accepted": 1, "angle_from_the_leaving_atom": 117}, {"atoms": "Si2–O3", "group": "OH", "length_ang": 1.63, "bond_order": 0.78, "charge": -0.9, "hydrogen_bonds_accepted": 0, "angle_from_the_leaving_atom": 120}, {"atoms": "Si2–O4", "group": "O(Si)", "length_ang": 1.71, "bond_order": 0.62, "charge": -1.06, "hydrogen_bonds_accepted": 0, "angle_from_the_leaving_atom": 87}, {"atoms": "Si2–F7", "group": "F", "length_ang": 2.298, "bond_order": 0.17, "charge": -0.57, "hydrogen_bonds_accepted": 2, "angle_from_the_leaving_atom": 81}], "other_changing_bonds": [{"atoms": "F7–H23", "length_ang": 1.148, "bond_order": 0.4}, {"atoms": "F8–H19", "length_ang": 1.049, "bond_order": 0.51}, {"atoms": "O9–H19", "length_ang": 1.339, "bond_order": 0.31}, {"atoms": "O11–H23", "length_ang": 1.199, "bond_order": 0.42}], "other_imaginary_modes_counted_as_real_per_cm": ["13i"]}, {"point": "intermediate 1", "what": "an adduct", "molecules": "Si₂H₅O₄F + HF + 3 H₂O", "free_energy_at_25_C_kJ_per_mol": {"ωB97M-V": -9.7, "PBE0-D3(BJ)": -8.7, "r²SCAN-D4": -16.7, "LC-ωPBE-D3(BJ)": -7.4, "CCSD(T)": -8.4, "ωB97M-V in C-PCM": -6.4}, "energy_without_thermal_terms_by_ωB97M-V_kJ_per_mol": -75.1, "centre": "Si2", "centre's_charge": 1.94, "centre's_neighbours": [{"atoms": "Si2–O6", "group": "O(Si), which leaves", "length_ang": 1.881, "bond_order": 0.43, "charge": -0.99, "hydrogen_bonds_accepted": 1}, {"atoms": "Si2–O1", "group": "OH₂", "length_ang": 1.717, "bond_order": 0.57, "charge": -0.73, "hydrogen_bonds_accepted": 0, "angle_from_the_leaving_atom": 89}, {"atoms": "Si2–O3", "group": "OH", "length_ang": 1.65, "bond_order": 0.75, "charge": -0.91, "hydrogen_bonds_accepted": 0, "angle_from_the_leaving_atom": 93}, {"atoms": "Si2–O4", "group": "O(Si)", "length_ang": 1.693, "bond_order": 0.67, "charge": -1.04, "hydrogen_bonds_accepted": 0, "angle_from_the_leaving_atom": 81}, {"atoms": "Si2–F8", "group": "F", "length_ang": 1.659, "bond_order": 0.54, "charge": -0.63, "hydrogen_bonds_accepted": 0, "angle_from_the_leaving_atom": 173}]}, {"point": "saddle 2", "what": "Between the two ends of its descents, Si2–O6 breaks, H12 moves from O1 to O11, H16 moves from F7 to O6 and H22 moves from O11 to F7.", "unstable_mode_per_cm": "541i", "that_mode_mostly_changes": ["O1–H12", "O11–H12"], "free_energy_at_25_C_kJ_per_mol": {"ωB97M-V": -10.9, "PBE0-D3(BJ)": -12.5, "r²SCAN-D4": -23.6, "LC-ωPBE-D3(BJ)": -11.1, "CCSD(T)": -6.2, "ωB97M-V in C-PCM": -5.9}, "energy_without_thermal_terms_by_ωB97M-V_kJ_per_mol": -65.3, "note": "By ωB97M-V, with the thermal terms, it lies under a neighbouring minimum, and so is no barrier from that side.", "centre": "Si2", "centre's_charge": 1.93, "centre's_neighbours": [{"atoms": "Si2–O6", "group": "O(Si), which leaves", "length_ang": 1.968, "bond_order": 0.37, "charge": -0.95, "hydrogen_bonds_accepted": 1}, {"atoms": "Si2–O1", "group": "OH", "length_ang": 1.68, "bond_order": 0.64, "charge": -0.8, "hydrogen_bonds_accepted": 1, "angle_from_the_leaving_atom": 89}, {"atoms": "Si2–O3", "group": "OH", "length_ang": 1.647, "bond_order": 0.75, "charge": -0.91, "hydrogen_bonds_accepted": 0, "angle_from_the_leaving_atom": 91}, {"atoms": "Si2–O4", "group": "O(Si)", "length_ang": 1.685, "bond_order": 0.67, "charge": -1.04, "hydrogen_bonds_accepted": 0, "angle_from_the_leaving_atom": 79}, {"atoms": "Si2–F8", "group": "F", "length_ang": 1.668, "bond_order": 0.53, "charge": -0.6, "hydrogen_bonds_accepted": 1, "angle_from_the_leaving_atom": 173}], "other_changing_bonds": [{"atoms": "O1–H12", "length_ang": 1.214, "bond_order": 0.4}, {"atoms": "O6–H16", "length_ang": 1.226, "bond_order": 0.4}, {"atoms": "F7–H16", "length_ang": 1.119, "bond_order": 0.42}, {"atoms": "F7–H22", "length_ang": 1.594, "bond_order": 0.13}, {"atoms": "O11–H12", "length_ang": 1.198, "bond_order": 0.43}]}, {"point": "the products' complex", "molecules": "Si₂H₅O₄F + HF + 3 H₂O", "free_energy_at_25_C_kJ_per_mol": {"ωB97M-V": -95.3, "PBE0-D3(BJ)": -94.9, "r²SCAN-D4": -103.7, "LC-ωPBE-D3(BJ)": -90.4, "CCSD(T)": -97.0, "ωB97M-V in C-PCM": -95.9}, "energy_without_thermal_terms_by_ωB97M-V_kJ_per_mol": -159.5, "centre": "Si2", "centre's_charge": 2.0, "centre's_neighbours": [{"atoms": "Si2–O6", "group": "OH(Si), which leaves", "length_ang": 3.619, "bond_order": 0, "charge": -0.89, "hydrogen_bonds_accepted": 1}, {"atoms": "Si2–O1", "group": "OH", "length_ang": 1.623, "bond_order": 0.77, "charge": -0.92, "hydrogen_bonds_accepted": 1}, {"atoms": "Si2–O3", "group": "OH", "length_ang": 1.62, "bond_order": 0.79, "charge": -0.93, "hydrogen_bonds_accepted": 0}, {"atoms": "Si2–O4", "group": "O(Si)", "length_ang": 1.619, "bond_order": 0.73, "charge": -1.02, "hydrogen_bonds_accepted": 0}, {"atoms": "Si2–F8", "group": "F", "length_ang": 1.605, "bond_order": 0.63, "charge": -0.58, "hydrogen_bonds_accepted": 0}]}], "barrier": {"at_25_C_kJ_per_mol": {"ωB97M-V": 32.6, "PBE0-D3(BJ)": 35.2, "r²SCAN-D4": 25.5, "LC-ωPBE-D3(BJ)": 35.7, "CCSD(T)": 42.0, "ωB97M-V in C-PCM": 41.1}, "range_over_the_methods_kJ_per_mol": 16.5, "that_range_as_percent_of_ωB97M-V's_barrier": 51, "by_ωB97M-V_it_runs": "from the separate reactants to saddle 1", "its_parts_by_ωB97M-V_kJ_per_mol": {"energy_in_a_vacuum": -23.7, "the_continuum": 0.4, "zero_point_energy": 3.1, "thermal_enthalpy": -0.2, "minus_T_times_entropy": 53.0}, "the_same_rise_by_the_structures'_B3LYP-D4_kJ_per_mol": 33.2}, "rates": [{"celsius": 25, "barrier_by_ωB97M-V_kJ_per_mol": 32.6, "log10_of_the_rate_per_second_with_1_mol_per_L_of_etchant_with_its_parts_together": {"ωB97M-V": 7.1, "PBE0-D3(BJ)": 6.6, "r²SCAN-D4": 8.3, "LC-ωPBE-D3(BJ)": 6.5, "CCSD(T)": 5.4, "ωB97M-V in C-PCM": 5.6}}, {"celsius": 80, "barrier_by_ωB97M-V_kJ_per_mol": 42.9, "log10_of_the_rate_per_second_with_1_mol_per_L_of_etchant_with_its_parts_together": {"ωB97M-V": 6.5, "PBE0-D3(BJ)": 6.1, "r²SCAN-D4": 7.6, "LC-ωPBE-D3(BJ)": 6.1, "CCSD(T)": 5.1, "ωB97M-V in C-PCM": 5.3}}], "another_path": {"mechanism": "associative: the centre takes a new group, and the bond breaks afterwards", "points": ["the reactants' complex", {"point": "saddle 3", "what": "Between the two ends of its descents, Si2–F7 forms and H20 moves from F7 to F8.", "unstable_mode_per_cm": "168i", "that_mode_mostly_changes": ["Si2–F7", "F8–H20", "F7–H20"], "free_energy_at_25_C_kJ_per_mol": {"ωB97M-V": 38.4, "PBE0-D3(BJ)": 39.6, "r²SCAN-D4": 31.8, "LC-ωPBE-D3(BJ)": 41.5, "CCSD(T)": 48.9, "ωB97M-V in C-PCM": 49.1}, "energy_without_thermal_terms_by_ωB97M-V_kJ_per_mol": -27.1, "centre": "Si2", "centre's_charge": 1.9, "centre's_neighbours": [{"atoms": "Si2–O6", "group": "O(Si), which leaves", "length_ang": 1.722, "bond_order": 0.6, "charge": -1.06, "hydrogen_bonds_accepted": 0}, {"atoms": "Si2–O1", "group": "OH", "length_ang": 1.629, "bond_order": 0.78, "charge": -0.9, "hydrogen_bonds_accepted": 0, "angle_from_the_leaving_atom": 101}, {"atoms": "Si2–O3", "group": "OH", "length_ang": 1.621, "bond_order": 0.78, "charge": -0.92, "hydrogen_bonds_accepted": 0, "angle_from_the_leaving_atom": 107}, {"atoms": "Si2–O4", "group": "O(Si)", "length_ang": 1.699, "bond_order": 0.64, "charge": -1.01, "hydrogen_bonds_accepted": 1, "angle_from_the_leaving_atom": 86}, {"atoms": "Si2–F7", "group": "FH", "length_ang": 2.283, "bond_order": 0.17, "charge": -0.58, "hydrogen_bonds_accepted": 0, "angle_from_the_leaving_atom": 166}], "other_changing_bonds": [{"atoms": "F7–H20", "length_ang": 1.136, "bond_order": 0.41}, {"atoms": "F8–H20", "length_ang": 1.15, "bond_order": 0.4}]}, {"point": "intermediate 2", "what": "an adduct", "molecules": "Si₂H₄O₄F⁻ + HF + H₃O⁺ + 2 H₂O", "free_energy_at_25_C_kJ_per_mol": {"ωB97M-V": -17.4, "PBE0-D3(BJ)": -17.9, "r²SCAN-D4": -24.4, "LC-ωPBE-D3(BJ)": -15.1, "CCSD(T)": -15.8, "ωB97M-V in C-PCM": -15.6}, "energy_without_thermal_terms_by_ωB97M-V_kJ_per_mol": -88.1, "centre": "Si2", "centre's_charge": 1.92, "centre's_neighbours": [{"atoms": "Si2–O6", "group": "O(Si), which leaves", "length_ang": 1.842, "bond_order": 0.46, "charge": -1.0, "hydrogen_bonds_accepted": 1}, {"atoms": "Si2–O1", "group": "OH", "length_ang": 1.671, "bond_order": 0.69, "charge": -0.87, "hydrogen_bonds_accepted": 1, "angle_from_the_leaving_atom": 91}, {"atoms": "Si2–O3", "group": "OH", "length_ang": 1.69, "bond_order": 0.64, "charge": -0.82, "hydrogen_bonds_accepted": 1, "angle_from_the_leaving_atom": 89}, {"atoms": "Si2–O4", "group": "O(Si)", "length_ang": 1.706, "bond_order": 0.65, "charge": -1.05, "hydrogen_bonds_accepted": 0, "angle_from_the_leaving_atom": 82}, {"atoms": "Si2–F7", "group": "F", "length_ang": 1.686, "bond_order": 0.53, "charge": -0.64, "hydrogen_bonds_accepted": 0, "angle_from_the_leaving_atom": 174}]}, {"point": "saddle 4", "what": "Between the two ends of its descents, Si2–O6 breaks and H20 moves from F8 to O6.", "unstable_mode_per_cm": "153i", "that_mode_mostly_changes": ["Si2–O6", "F8–H20", "O6–H20"], "free_energy_at_25_C_kJ_per_mol": {"ωB97M-V": -22.7, "PBE0-D3(BJ)": -23.2, "r²SCAN-D4": -30.6, "LC-ωPBE-D3(BJ)": -22.5, "CCSD(T)": -17.4, "ωB97M-V in C-PCM": -15.7}, "energy_without_thermal_terms_by_ωB97M-V_kJ_per_mol": -82.7, "note": "By ωB97M-V, with the thermal terms, it lies under a neighbouring minimum, and so is no barrier from that side.", "centre": "Si2", "centre's_charge": 1.94, "centre's_neighbours": [{"atoms": "Si2–O6", "group": "OH(Si), which leaves", "length_ang": 2.071, "bond_order": 0.3, "charge": -0.95, "hydrogen_bonds_accepted": 0}, {"atoms": "Si2–O1", "group": "OH", "length_ang": 1.667, "bond_order": 0.67, "charge": -0.86, "hydrogen_bonds_accepted": 1, "angle_from_the_leaving_atom": 86}, {"atoms": "Si2–O3", "group": "OH", "length_ang": 1.645, "bond_order": 0.75, "charge": -0.91, "hydrogen_bonds_accepted": 0, "angle_from_the_leaving_atom": 89}, {"atoms": "Si2–O4", "group": "O(Si)", "length_ang": 1.677, "bond_order": 0.68, "charge": -1.04, "hydrogen_bonds_accepted": 0, "angle_from_the_leaving_atom": 77}, {"atoms": "Si2–F7", "group": "F", "length_ang": 1.652, "bond_order": 0.56, "charge": -0.62, "hydrogen_bonds_accepted": 0, "angle_from_the_leaving_atom": 173}], "other_changing_bonds": [{"atoms": "O6–H20", "length_ang": 1.183, "bond_order": 0.44}, {"atoms": "F8–H20", "length_ang": 1.156, "bond_order": 0.39}], "other_imaginary_modes_counted_as_real_per_cm": ["12i"]}, "the products' complex"], "barrier_at_25_C_kJ_per_mol": {"ωB97M-V": 38.4, "PBE0-D3(BJ)": 39.6, "r²SCAN-D4": 31.8, "LC-ωPBE-D3(BJ)": 41.5, "CCSD(T)": 48.9, "ωB97M-V in C-PCM": 49.1}}, "net_reaction": {"about": "That bond's reaction with the neutral reagent, between separate molecules in the continuum with no explicit water, each at 1 mol/L but for water, which is pure. Against eight measured equilibria, ωB97M-V's net reactions are 28 kJ/mol (109%) too favourable for the four in which HF replaces a borate's OH, and 6 (47%) off on average for the rest. Against the NBS tables (Wagman et al., J. Phys. Chem. Ref. Data 11, Suppl. 2, 1982), ωB97M-V in SMD hydrates a lone HF 14 kJ/mol (43%) too weakly, and a water 4 kJ/mol (16%) too strongly, which by itself makes the side with HF too high.", "smiles": "F + O[Si]1(O)O[SiH2]O1 >> O[SiH2]O[Si](O)(O)F", "free_energy_at_25_C_kJ_per_mol": {"ωB97M-V": -117.2, "PBE0-D3(BJ)": -114.9, "r²SCAN-D4": -122.8, "LC-ωPBE-D3(BJ)": -114.6, "CCSD(T)": -118.9, "ωB97M-V in C-PCM": -117.9}, "energy_without_thermal_terms_by_ωB97M-V_kJ_per_mol": -151.2}, "other_saddles_or_held_points": {"about": "These are the structures' own B3LYP-D4 energies, with no thermal terms, above the reactants' complex. None is on the paths above.", "list": [{"between": ["intermediate 2", "intermediate 1"], "is_a_saddle": true, "energy_kJ_per_mol": -20.5, "changing_bonds_ang": ["O–H 1.18", "O–H 1.23"]}, {"between": ["the reactants' complex", "the products' complex"], "is_a_saddle": true, "energy_kJ_per_mol": 37.9, "changing_bonds_ang": ["Si–F 2.65"]}]}, "starts_in_the_search": 8099, "series": ["Si(OH)₂ in a ring of O and SiH₂, in which what changes is the ring's size", "Si(OH)₂–O in the ring Si(OH)₂O(SiH₂O) with each etchant"], "structures_ang": {"the separate cluster": ["O -1.271 0.825 1.403", "Si -0.154 -0.084 0.666", "O 0.462 -1.103 1.757", "O 0.996 0.753 -0.220", "Si 0.536 -0.027 -1.648", "O -0.622 -0.862 -0.741", "H -1.728 1.535 0.924", "H 0.247 -1.018 2.699", "H -0.051 0.883 -2.644", "H 1.585 -0.902 -2.197"], "the reactants' complex": ["O -1.092 -1.101 -1.617", "Si -1.629 0.128 -0.724", "O -2.086 -0.278 0.766", "O -0.583 1.470 -0.751", "Si -1.737 2.408 -1.559", "O -2.757 1.060 -1.518", "F -0.375 -2.000 1.841", "F 0.467 -2.705 -0.164", "O 2.527 -1.053 -0.799", "O 1.110 0.122 2.631", "O 1.768 1.080 0.367", "H -0.548 -1.805 -1.186", "H -1.561 -0.956 1.261", "H -1.327 2.784 -2.920", "H -2.233 3.535 -0.754", "H 0.072 -2.393 0.859", "H 1.818 -1.711 -0.608", "H 2.549 -0.969 -1.765", "H 0.563 -0.671 2.422", "H 0.529 0.713 3.137", "H 1.502 0.740 1.311", "H 2.105 0.242 -0.145", "H 0.917 1.361 -0.084"], "saddle 1": ["O -0.375 1.141 -0.898", "Si 0.862 1.221 0.164", "O 2.312 1.694 -0.411", "O 0.417 2.506 1.201", "Si 0.324 1.492 2.525", "O 0.769 0.218 1.519", "F 1.526 -0.747 -0.821", "F -1.984 -2.074 0.765", "O -2.659 0.121 0.112", "O 0.026 -0.266 -3.128", "O 0.438 -2.667 -0.025", "H -1.861 0.572 -0.274", "H 2.773 1.066 -0.989", "H -1.036 1.348 3.075", "H 1.319 1.779 3.575", "H 0.917 -3.032 0.740", "H -0.253 0.657 -1.763", "H -2.921 0.653 0.882", "H -2.284 -1.104 0.500", "H 0.358 0.241 -3.886", "H 0.812 -0.699 -2.749", "H -0.478 -2.439 0.295", "H 0.997 -1.679 -0.411"], "intermediate 1": ["O -0.082 0.804 0.042", "Si -1.759 0.435 0.063", "O -2.344 -0.347 1.393", "O -2.659 0.691 -1.349", "Si -2.304 -0.738 -2.133", "O -1.367 -1.170 -0.837", "F 0.175 -2.917 -0.287", "F -2.081 1.938 0.687", "O 1.113 2.420 1.479", "O 3.169 0.694 1.587", "O 1.876 -0.801 -0.431", "H 0.644 0.138 -0.223", "H -2.323 -1.314 1.340", "H -1.551 -0.538 -3.387", "H -3.485 -1.598 -2.342", "H -0.518 -2.193 -0.527", "H 3.240 0.202 2.420", "H 1.382 3.230 1.015", "H 1.944 1.880 1.600", "H 0.363 1.570 0.642", "H 2.805 0.052 0.939", "H 1.486 -1.701 -0.377", "H 2.274 -0.736 -1.314"], "saddle 2": ["O 0.526 -0.047 0.449", "Si -1.134 0.130 0.259", "O -2.111 -0.433 1.459", "O -1.716 0.560 -1.262", "Si -1.725 -0.918 -2.030", "O -1.174 -1.621 -0.637", "F -0.071 -3.628 -0.142", "F -1.153 1.691 0.847", "O 2.042 1.780 1.440", "O 0.500 3.930 0.765", "O 1.899 -2.009 0.176", "H 1.211 -1.035 0.282", "H -2.354 -1.368 1.384", "H -0.775 -0.989 -3.157", "H -3.078 -1.348 -2.431", "H -0.636 -2.693 -0.382", "H -0.231 3.294 0.642", "H 1.633 2.646 1.187", "H 2.908 1.761 1.004", "H 1.097 0.703 0.851", "H 0.656 4.307 -0.114", "H 1.260 -2.770 0.046", "H 2.428 -1.943 -0.637"], "the products' complex": ["O 0.250 1.726 0.758", "Si -0.781 1.785 -0.494", "O -2.187 1.037 -0.199", "O -0.042 1.271 -1.840", "Si 0.684 -0.014 -2.571", "O 1.287 -1.036 -1.424", "F -1.872 -1.243 1.188", "F -1.171 3.313 -0.793", "O -0.578 0.484 2.927", "O 2.647 0.321 0.398", "O -0.263 -2.589 0.102", "H -0.693 -3.255 -0.459", "H -2.168 0.173 0.274", "H 1.758 0.532 -3.424", "H -0.311 -0.787 -3.337", "H 1.893 -0.625 -0.736", "H 2.875 -0.172 1.202", "H -1.207 0.968 3.484", "H -1.105 -0.218 2.493", "H -0.070 1.338 1.629", "H 1.886 0.891 0.650", "H 0.308 -2.035 -0.505", "H -1.140 -1.867 0.678"], "saddle 3": ["O -1.128 -0.312 3.077", "Si -0.682 0.310 1.639", "O -1.820 0.209 0.488", "O 0.949 0.362 1.167", "Si 1.098 2.000 1.560", "O -0.495 1.977 2.030", "F -0.381 -1.914 1.220", "F -1.055 -2.684 -0.822", "O 2.220 -0.769 -0.929", "O -1.102 1.225 -1.953", "O 0.135 -1.071 -2.322", "H -1.244 -1.275 3.090", "H -1.790 1.479 -2.589", "H 2.056 2.241 2.654", "H 1.376 2.840 0.380", "H -0.343 -0.186 -2.253", "H -0.403 -1.744 -1.774", "H 2.625 -1.620 -0.698", "H 1.813 -0.425 -0.093", "H -0.730 -2.300 0.211", "H -0.501 1.987 -1.899", "H -1.633 0.631 -0.383", "H 1.034 -0.961 -1.800"], "intermediate 2": ["O -1.582 0.313 1.482", "Si -0.118 1.118 1.496", "O 0.270 2.053 0.142", "O 1.041 0.824 2.712", "Si 1.777 -0.484 1.986", "O 0.728 -0.322 0.718", "F -0.741 2.457 2.310", "F 1.587 1.621 -1.849", "O 0.365 -0.372 -3.265", "O -0.130 -1.753 -1.141", "O -2.561 -1.440 -0.370", "H -2.314 0.819 1.867", "H -0.006 2.983 0.180", "H 1.624 -1.741 2.747", "H 3.192 -0.239 1.643", "H -1.132 -1.723 -0.943", "H 1.046 1.772 -1.013", "H 0.860 0.379 -2.871", "H 0.988 -0.803 -3.872", "H 0.044 -1.257 -2.017", "H 0.285 -1.171 -0.374", "H -2.941 -2.213 0.076", "H -2.283 -0.824 0.354"], "saddle 4": ["O 0.471 1.861 0.016", "Si -1.128 1.950 0.480", "O -2.270 2.127 -0.692", "O -1.535 1.359 1.995", "Si -1.588 -0.290 1.758", "O -1.174 -0.098 0.179", "F -1.108 3.547 0.903", "F -1.375 -1.351 -1.786", "O 2.327 -1.727 1.450", "O 1.127 -1.377 -2.507", "O 2.071 -0.090 -0.544", "H 0.960 2.699 0.040", "H 1.237 -0.897 -3.343", "H -0.578 -0.996 2.573", "H -2.936 -0.853 1.977", "H 1.696 -0.611 -1.364", "H 1.413 0.646 -0.307", "H 1.576 -1.696 2.065", "H 2.360 -2.649 1.146", "H -1.289 -0.741 -0.808", "H 0.147 -1.393 -2.328", "H -2.541 1.316 -1.146", "H 2.139 -0.734 0.243"]}, "run_times": ["search by a learned potential (OrbMol-v2) plus a model of solvation, 3 runs (12 to 23 atoms): 95 to 1,591 s each on 16 vCPUs (AMD EPYC).", "convergence of saddles, with the descents to their ends, by B3LYP-D4 in C-PCM water, in PySCF, 8 runs (23 atoms): 420 to 846 s each on 8 vCPUs (AMD EPYC).", "relaxation of the lowest candidates by B3LYP-D4 in C-PCM water, in PySCF, 5 runs (23 atoms): 51 to 355 s each on 8 vCPUs (AMD EPYC, Intel Xeon).", "vibrations by B3LYP-D4 in C-PCM water, in PySCF, 8 runs (23 atoms): 420 to 674 s each on 16 vCPUs (AMD EPYC, Intel Xeon).", "def2-TZVPD single points in PySCF, in four functionals in SMD water, and in ωB97M-V also in C-PCM and a vacuum, 15 runs (2 to 23 atoms): 11 to 849 s each on 4 vCPUs (AMD EPYC, Intel Xeon).", "search by a learned potential (OrbMol-v2) plus a model of solvation, 2 runs (2 to 10 atoms): 11 to 257 s each on 4 vCPUs (AMD EPYC).", "relaxation of the lowest candidates by B3LYP-D4 in C-PCM water, in PySCF, 4 runs (2 to 13 atoms): 12 to 296 s each on 4 vCPUs (AMD EPYC, Intel Xeon).", "vibrations by B3LYP-D4 in C-PCM water, in PySCF, 4 runs (2 to 13 atoms): 7 to 317 s each on 4 vCPUs (AMD EPYC, Intel Xeon)."]}